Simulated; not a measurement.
{"material": "amorphous SiO₂/largely crystalline HfO₂ with an oxide layer of 50% Be and 50% Zr", "family": "dipole layers between amorphous silica and largely crystalline hafnia", "design": {"dopant": "Zr", "codopant": "Be", "share": 50}, "added_cations_1e14_per_cm2": {"Be": 3.63, "Zr": 3.63}, "method": "Learned potentials made this structure. NEP89 quenched the two films, and PET-MAD relaxed them, and then, with every mass set to 25 u, melted the middle of the stack at 5000 K, held it at 3200 K for 4.5 ps, cooled it to 1400 K in 9 ps and then to 100 K, and relaxed it. r²SCAN at 500 eV (PAW, Γ point, dipole correction) then relaxed it for up to 12 steps, towards 0.12 eV/Å. Atoms tagged 0 stayed where the potentials put them, and those tagged 2 moved as one body. The undoped stacks' and crystalline oxides' values were calculated beforehand in the DFT code, with the same PAW files. A threshold shift is the vacuum step of a blank, which is the same stack with a layer of HfO₂, less this stack's.", "check_against_measurements": "This method missed its check: for six elements, differences between mean shifts were 0.32 V off, where 0.25 was allowed and predicting no change gives 0.44. That supports a large change's direction, and not its size. The other quantities are unchecked. No measured shift was compared for Be. No measured shift was compared for Zr.", "limits": "There is no silicon channel, gate metal or fixed charge, and the layer was put at the interface by hand. The potentials have no explicit long-range electrostatics. PET-MAD's energies favour large dipoles more than r²SCAN's do, so it probably exaggerates differences between layers. The slab's free faces can set its gap. The melt's height is fixed by an assumed volume for each oxide, which the added thickness mostly repeats.", "note": "This is one small glass. Its step scatters from glass to glass by 0.6 to 1.2 V, depending on the layer, so only the mean of many is a prediction. A state's shares are as the DFT code divides it among the atoms, and another division would give other shares.", "zero_of_the_shifts": "The blank only adds HfO₂ to HfO₂, which should shift nothing, yet its vacuum step lies 0.26 ± 0.05 V from that of the stack with no layer, for an unknown cause. So the zero of these shifts is unsure by about that much, and those from the blank were mostly more negative than the measured ones.", "threshold_shift_of_all_cells_V": {"mean": 0.034, "standard_error": 0.067, "cells": 128, "mean_from_the_stack_with_no_layer": 0.299}, "r2SCAN": {"vacuum_step_hafnia_less_silica_eV": -1.841, "slab_gap_eV": 3.824, "highest_filled_state_shares": {"O": 0.94, "Si": 0.01, "Hf": 0.01, "Zr": 0.03, "Be": 0.02}, "lowest_empty_state_shares": {"O": 0.41, "Si": 0.0, "Hf": 0.58, "Zr": 0.01, "Be": 0.0}, "threshold_shift_V": 0.67, "largest_force_left_eV_per_angstrom": 0.479, "dopants": {"Be": {"effective_coordination_number": 3.18, "oxygen_bond_angstrom": 1.562, "share_of_its_oxygens_on_Si": 0.5, "share_of_its_oxygens_on_Hf": 0.33}, "Zr": {"effective_coordination_number": 4.8, "oxygen_bond_angstrom": 2.061, "share_of_its_oxygens_on_Si": 0.47, "share_of_its_oxygens_on_Hf": 0.35}}, "Si_O_Si_bridges": 42, "oxygens_on_one_Si": 12, "O_O_bonds": 0}, "structure_from_the_learned_potentials": {"cell_angstrom": [10.5, 10.5, 28.0], "elements": "O O O O O Si Si O O O O O O O Si O O Si O O O Si Si Si Si O O Si O O O Si O Si O O O O O O O Si O O O Si O Si O O Si Si O O Si O Si O O Si Si O O O Si O Si O O Si O Si Hf Hf Hf Hf Hf O O O O Hf O O Hf O Hf Hf Hf O O O O Hf O Hf O O O O O O O O O O O O O O O Hf Hf O Hf O Hf O O O Hf O Hf O O O O Hf O Hf O Hf Hf Hf O O O O O O O O O Hf Zr O O O O O Zr O Zr O O O Zr O Be O Be Be O Be", "tags": "11101111001111100001111010001011000001101101100001000001001011000110000121212121212221212211122211122221221121121221221211112211111121221221221111111111111111111111", "positions_angstrom": [[2.87, 8.258, 13.125], [2.32, 7.751, 10.424], [2.275, 4.55, 9.85], [6.349, 4.383, 5.613], [6.925, 8.709, 9.438], [2.178, 7.323, 11.998], [2.364, 4.497, 11.465], [6.35, 6.697, 11.563], [3.03, 7.819, 5.965], [0.044, 4.913, 8.343], [10.497, 0.335, 9.735], [8.184, 2.735, 11.864], [7.631, 0.149, 10.961], [5.219, 4.479, 10.674], [4.625, 1.004, 15.828], [4.617, 9.996, 6.134], [5.6, 1.878, 5.619], [1.66, 4.864, 8.4], [2.139, 3.711, 7.367], [2.936, 5.884, 12.04], [8.308, 8.402, 12.145], [7.16, 1.662, 11.22], [2.471, 8.937, 9.319], [7.954, 4.515, 5.877], [6.269, 5.672, 10.334], [3.749, 8.804, 8.314], [10.024, 2.492, 7.299], [2.183, 3.877, 5.746], [6.741, 2.383, 9.792], [4.959, 3.397, 7.692], [0.63, 6.966, 12.448], [8.728, 4.012, 11.026], [3.728, 3.622, 5.317], [8.817, 10.15, 6.013], [9.662, 0.844, 5.282], [1.021, 2.878, 5.151], [1.15, 9.013, 8.312], [5.694, 2.074, 12.06], [6.124, 6.359, 8.896], [2.187, 6.271, 7.804], [0.918, 4.157, 12.066], [4.642, 3.061, 11.206], [5.723, 0.973, 8.092], [9.36, 8.614, 9.827], [2.459, 10.265, 10.246], [6.803, 7.678, 8.164], [1.872, 5.429, 5.338], [10.202, 9.527, 8.796], [5.679, 7.827, 6.995], [4.035, 10.124, 15.237], [5.149, 3.364, 6.065], [10.038, 2.383, 5.671], [9.385, 9.998, 7.514], [8.171, 4.303, 7.493], [5.798, 0.552, 6.51], [4.202, 2.228, 9.9], [9.48, 3.697, 8.241], [8.848, 3.365, 5.131], [1.319, 1.75, 11.564], [4.233, 8.568, 6.8], [8.015, 9.073, 10.641], [9.487, 3.26, 9.802], [7.244, 10.468, 6.13], [8.555, 5.945, 5.361], [9.135, 7.288, 6.08], [3.395, 3.407, 12.123], [5.406, 2.324, 8.832], [8.223, 7.359, 7.439], [0.26, 7.228, 6.258], [1.817, 6.752, 6.293], [8.934, 8.699, 5.278], [1.079, 0.323, 10.972], [0.872, 1.395, 22.433], [5.01, 4.813, 18.692], [3.466, 3.145, 21.348], [7.615, 6.781, 17.702], [8.715, 6.645, 21.325], [3.716, 3.119, 19.206], [2.35, 4.894, 21.052], [6.261, 10.166, 19.053], [7.595, 4.896, 21.04], [2.277, 3.195, 17.522], [4.837, 3.149, 22.821], [7.279, 10.139, 22.858], [6.131, 1.394, 22.444], [8.896, 10.193, 19.194], [3.467, 6.647, 21.345], [7.819, 3.386, 17.317], [8.713, 10.145, 21.324], [2.024, 3.143, 22.869], [6.196, 3.058, 18.506], [9.054, 5.249, 17.1], [3.941, 4.456, 16.981], [6.132, 4.895, 22.441], [10.082, 3.145, 22.8], [0.876, 4.892, 22.435], [10.258, 2.266, 13.702], [3.779, 10.136, 19.215], [9.168, 5.11, 12.194], [4.877, 1.401, 20.862], [4.877, 8.395, 20.861], [7.28, 6.645, 22.856], [2.022, 6.645, 22.862], [0.884, 10.203, 18.598], [7.596, 8.394, 21.037], [10.124, 1.398, 20.843], [9.444, 10.034, 14.806], [9.045, 3.317, 19.017], [10.124, 8.399, 20.845], [8.662, 1.366, 17.192], [6.139, 6.593, 19.03], [6.133, 8.392, 22.44], [5.185, 4.885, 15.324], [7.28, 3.146, 22.858], [0.876, 8.396, 22.432], [3.614, 6.528, 19.197], [3.465, 10.148, 21.344], [4.836, 10.148, 22.816], [4.964, 2.217, 14.759], [2.021, 10.146, 22.865], [10.342, 8.605, 18.793], [8.962, 6.604, 19.243], [4.924, 1.271, 18.734], [6.37, 8.371, 17.209], [10.083, 6.646, 22.799], [4.836, 6.647, 22.821], [8.926, 8.394, 17.324], [4.884, 8.41, 18.697], [1.004, 6.957, 18.487], [0.063, 6.174, 15.713], [5.955, 0.728, 16.788], [10.425, 4.968, 18.75], [8.713, 3.146, 21.325], [10.365, 1.442, 18.568], [2.348, 1.397, 21.05], [10.124, 4.893, 20.847], [7.248, 1.021, 13.658], [2.351, 8.399, 21.051], [4.874, 4.9, 20.862], [0.863, 1.954, 16.937], [10.08, 10.151, 22.798], [7.595, 1.394, 21.046], [9.034, 7.068, 14.49], [7.583, 10.071, 17.586], [10.129, 8.736, 13.554], [0.519, 9.796, 12.144], [4.263, 6.543, 15.091], [6.565, 5.303, 14.01], [7.699, 4.932, 10.225], [6.431, 5.157, 16.943], [3.184, 8.249, 15.12], [3.687, 1.632, 17.035], [7.778, 6.423, 12.967], [1.135, 7.856, 15.249], [3.352, 8.076, 17.306], [0.433, 5.065, 14.33], [8.865, 1.51, 14.707], [1.051, 3.235, 19.119], [5.984, 1.792, 13.653], [1.162, 4.877, 17.07], [0.216, 5.376, 12.821], [0.662, 2.637, 12.562], [7.744, 3.106, 15.446], [2.537, 7.095, 18.208]]}, "structure_after_r2SCAN": {"cell_angstrom": [10.5, 10.5, 28.0], "elements": "O O O O O Si Si O O O O O O O Si O O Si O O O Si Si Si Si O O Si O O O Si O Si O O O O O O O Si O O O Si O Si O O Si Si O O Si O Si O O Si Si O O O Si O Si O O Si O Si Hf Hf Hf Hf Hf O O O O Hf O O Hf O Hf Hf Hf O O O O Hf O Hf O O O O O O O O O O O O O O O Hf Hf O Hf O Hf O O O Hf O Hf O O O O Hf O Hf O Hf Hf Hf O O O O O O O O O Hf Zr O O O O O Zr O Zr O O O Zr O Be O Be Be O Be", "tags": "11101111001111100001111010001011000001101101100001000001001011000110000121212121212221212211122211122221221121121221221211112211111121221221221111111111111111111111", "positions_angstrom": [[2.636, 8.414, 12.887], [2.266, 7.659, 10.299], [2.229, 4.562, 9.863], [6.349, 4.383, 5.613], [6.847, 8.759, 9.37], [2.012, 7.343, 11.871], [2.27, 4.543, 11.471], [5.928, 6.888, 11.458], [3.03, 7.819, 5.965], [0.044, 4.913, 8.343], [10.506, 0.38, 9.666], [8.202, 2.683, 11.909], [7.543, 0.18, 10.935], [4.94, 4.546, 10.479], [4.151, 1.254, 15.489], [4.617, 9.996, 6.134], [5.6, 1.878, 5.619], [1.66, 4.864, 8.4], [2.139, 3.711, 7.367], [2.805, 5.926, 12.092], [8.106, 8.356, 12.005], [7.06, 1.661, 11.378], [2.462, 8.918, 9.299], [7.954, 4.515, 5.877], [5.975, 5.766, 10.333], [3.749, 8.804, 8.314], [10.024, 2.492, 7.299], [2.183, 3.877, 5.746], [6.671, 2.408, 9.887], [4.959, 3.397, 7.692], [0.462, 6.995, 12.256], [8.621, 4.043, 11.162], [3.728, 3.622, 5.317], [8.817, 10.15, 6.013], [9.662, 0.844, 5.282], [1.021, 2.878, 5.151], [1.15, 9.013, 8.312], [5.586, 2.282, 12.05], [6.24, 6.294, 8.858], [2.187, 6.271, 7.804], [0.831, 4.179, 12.055], [4.503, 3.118, 11.121], [5.723, 0.973, 8.092], [9.296, 8.669, 9.814], [2.434, 10.207, 10.277], [6.803, 7.678, 8.164], [1.872, 5.429, 5.338], [10.202, 9.527, 8.796], [5.679, 7.827, 6.995], [3.612, 10.41, 14.808], [5.149, 3.364, 6.065], [10.038, 2.383, 5.671], [9.385, 9.998, 7.514], [8.171, 4.303, 7.493], [5.798, 0.552, 6.51], [4.133, 2.192, 9.861], [9.48, 3.697, 8.241], [8.848, 3.365, 5.131], [1.356, 1.77, 11.511], [4.233, 8.568, 6.8], [7.912, 9.132, 10.563], [9.271, 3.452, 9.815], [7.244, 10.468, 6.13], [8.555, 5.945, 5.361], [9.135, 7.288, 6.08], [3.321, 3.476, 12.127], [5.397, 2.319, 8.846], [8.223, 7.359, 7.439], [0.26, 7.228, 6.258], [1.817, 6.752, 6.293], [8.934, 8.699, 5.278], [1.053, 0.345, 10.927], [0.228, 1.535, 22.068], [4.385, 4.92, 18.285], [2.822, 3.285, 20.984], [7.023, 6.894, 17.31], [8.071, 6.785, 20.96], [3.072, 3.259, 18.834], [1.706, 5.033, 20.688], [5.646, 10.289, 18.721], [6.951, 5.036, 20.676], [1.643, 3.278, 17.163], [4.193, 3.289, 22.457], [6.635, 10.279, 22.494], [5.487, 1.533, 22.08], [8.274, 10.322, 18.852], [2.823, 6.786, 20.981], [7.237, 3.524, 16.892], [8.069, 10.284, 20.959], [1.38, 3.282, 22.505], [5.568, 3.194, 18.129], [8.486, 5.363, 16.772], [3.325, 4.587, 16.578], [5.488, 5.034, 22.077], [9.438, 3.284, 22.435], [0.232, 5.032, 22.07], [10.282, 2.282, 13.644], [3.16, 10.297, 18.855], [9.128, 5.086, 12.325], [4.233, 1.541, 20.498], [4.233, 8.535, 20.497], [6.636, 6.785, 22.491], [1.378, 6.785, 22.497], [0.266, 10.334, 18.249], [6.952, 8.534, 20.673], [9.48, 1.538, 20.479], [9.169, 10.117, 14.557], [8.386, 3.445, 18.647], [9.48, 8.539, 20.48], [8.066, 1.45, 16.861], [5.53, 6.697, 18.621], [5.489, 8.532, 22.075], [4.577, 5.076, 14.917], [6.636, 3.286, 22.493], [0.232, 8.536, 22.068], [2.961, 6.688, 18.832], [2.821, 10.288, 20.98], [4.192, 10.288, 22.452], [4.703, 2.502, 14.57], [1.377, 10.285, 22.501], [9.708, 8.739, 18.424], [8.365, 6.752, 18.876], [4.319, 1.419, 18.388], [5.768, 8.509, 16.853], [9.439, 6.786, 22.435], [4.192, 6.786, 22.457], [8.303, 8.537, 16.964], [4.316, 8.563, 18.361], [0.394, 7.2, 17.85], [-0.278, 6.397, 15.548], [5.398, 0.899, 16.506], [9.764, 5.013, 18.419], [8.069, 3.286, 20.96], [9.727, 1.535, 18.233], [1.704, 1.537, 20.685], [9.48, 5.033, 20.482], [7.054, 1.114, 13.45], [1.707, 8.538, 20.687], [4.23, 5.039, 20.497], [0.153, 2.086, 16.537], [9.436, 10.29, 22.434], [6.951, 1.534, 20.682], [8.729, 7.069, 14.277], [6.971, 10.198, 17.252], [9.861, 8.774, 13.357], [0.362, 9.86, 12.048], [3.911, 6.846, 14.86], [6.144, 5.349, 13.765], [7.37, 5.045, 10.842], [5.856, 5.228, 16.545], [2.803, 8.528, 14.847], [3.114, 1.801, 16.641], [7.467, 6.377, 12.724], [0.746, 8.089, 14.949], [2.818, 8.297, 16.982], [0.485, 5.302, 14.302], [8.769, 1.612, 14.54], [0.406, 3.25, 18.783], [5.881, 2.058, 13.617], [0.602, 4.966, 16.902], [0.12, 5.44, 12.795], [0.639, 2.648, 12.481], [7.568, 3.235, 15.062], [1.954, 7.312, 17.819]]}, "run_times": ["melt and quench of 2 cells with the learned potential PET-MAD, 64 runs (164 atoms): 2,131 to 5,766 s each on 4 vCPUs (AMD EPYC, Intel Xeon).", "r²SCAN relaxation, 128 runs (164 atoms): 101 to 643 s each on 16 vCPUs (AMD EPYC, Intel Xeon).", "HSE06 single point, 4 runs (164 atoms): 531 to 794 s each on 16 vCPUs (AMD EPYC, Intel Xeon)."]}